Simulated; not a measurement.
{"formula": "Zn2AuInS4", "space_group": "I-42m", "property": "spin–orbit splittings at the band edges", "method": {"name": "r²SCAN with spin–orbit coupling", "program": "dft", "known_error": "In our tests on 11 semiconductors with no atom heavier than tellurium, r²SCAN's split-off energies were typically 5% under the measured ones (in Carrier and Wei, arXiv:cond-mat/0403409), while its gaps are usually too narrow, and its spin splittings have had only one test against measurement (Sakano et al., arXiv:1205.3005)."}, "notes": ["The bands, and so the gap, were made self-consistent with spin–orbit coupling, with no atom moved."], "caution": "Some of these results are doubtful; see the notes after them.", "values": {"r²SCAN_gap_without_the_coupling_eV": 0.96, "r²SCAN_gap_with_the_coupling_eV": 0.86, "valence_top_at": "Γ", "conduction_bottom_at": "Γ", "valence_spin_splitting_meV": 0, "valence_spin_splitting_coefficient_α_eV_Å": 0.16, "conduction_spin_splitting_meV": 0, "conduction_spin_splitting_coefficient_α_eV_Å": 0.06}, "structure": {"cell": {"a": 5.559, "c": 11.249}, "sites": [["Zn", "4d", 0, 0.5, 0.25], ["Au", "2a", 0, 0, 0], ["In", "2b", 0, 0, 0.5], ["S", "8i", 0.2479, 0.2479, 0.3644]], "relaxed_in": "r²SCAN", "starting_structure": "a calculated one from the Alexandria database"}, "ground_state": {"method": "r²SCAN", "program": "dft", "energy_above_hull_meV_per_atom": 85, "magnetic_order": "none"}, "notes_on_the_results": {"notes": ["r²SCAN's gap with the coupling, 0.86 eV, is well under HSE06's with spin–orbit coupling, 1.51, which can make the spin splittings many times too large.", "Without the coupling, the valence edge at Γ has three levels within 262 meV. With it, the second pair of levels there lies 112 meV lower than the first, and the third 320 meV lower. The closest fit to one threefold level has a split-off energy of 138 meV, with the reverse of the coupling's sign in p orbitals. That doesn't count as a value, since unrelated levels can fit an energy so far under their spread by chance.", "Without the coupling, the conduction edge isn't a threefold level that lies clear of the other bands, so it gets no split-off energy.", "Spins at the valence edge: the band's two branches lie within 1 meV of each other. Near Γ they part by 2αk, with a linear coefficient α of 0.16 eV Å across [0 0 1] and next to nothing along it. The two branches carry next to no spin. What they have is about 1% of a full spin, and its share on one axis, 50%, doesn't count.", "Spins at the conduction edge: the band's two branches lie within 1 meV of each other. Near Γ they part by 2αk, with a linear coefficient α of 0.06 eV Å across [0 0 1] and next to nothing along it. The spins turn the opposite way to k as k goes round the point, in Dresselhaus's pattern. Their component along any one axis makes up at most 50% of their squared length, with each direction of k weighted by its splitting squared. Rashba's pattern makes up 0% of the spins' squared length, with the same weights.", "The remaining notes are on the crystal's structure and ground state.", "At its size, the gap in r²SCAN is typically 20 to 40% too narrow, by our tests, and can be under half the real one."]}, "run_times": {"this_property": ["r²SCAN+SOC single point with band energies (8 atoms, 5×5×5 k-mesh, with a search for the band edges over many further k-points): 14 s on 16 vCPUs (AMD EPYC)."]}}